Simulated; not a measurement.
{"formula": "Ni2GaSi3", "space_group": "C222_1", "property": "optical response and colour of a metal", "method": {"name": "r²SCAN", "program": "dft", "known_error": "In our tests on 21 metals, its reflectance near 633 nm missed the measured one by 4 percentage points in the median, but by 19 to 28 in copper, TiN and AuAl₂, and in an earlier test by 38 in VN."}, "notes": ["The spectrum is that of independent particles, without local fields or spin–orbit coupling. The free electrons' damping isn't calculated, but taken as 0.1 eV. The transitions between bands are smeared by 0.1 eV, and their lifetimes, which would smooth peaks and dips, are left out.", "A reflectance is a flat surface's at normal incidence, and the colour is that of its mirror reflection in daylight. They and ε are means over polarisations. The film is free-standing and has that mean ε, and the sunlight is AM1.5G. The sphere is far smaller than the wavelength, and a value for a range is a mean over photon energy. The dip is the lowest clear local minimum from 390 to 750 nm, and its place is only rough.", "The lowest plasmon is taken as the first energy at which ε₁ rises through zero with an ε₂ under 2, or under 5 if that zero is sharp. The strongest peak of energy loss can lie far higher. Over 8 eV ε₁ often grazes zero, so the plasmon can be many eV wide, and another zero could have counted. Its energy hasn't been tested against measurement."], "structure": {"cell": {"a": 5.472, "b": 10.427, "c": 5.468}, "sites": [["Ni", "4b", 0, 0.1343, 0.25], ["Ni", "4b", 0, 0.3647, 0.25], ["Ga", "4a", 0.2552, 0, 0], ["Si", "4a", 0.7568, 0, 0], ["Si", "8c", 0.155, 0.2485, 0.594]], "relaxed_in": "r²SCAN", "starting_structure": "a calculated one, made by putting other elements into a structure from the Materials Project or the Crystallography Open Database and relaxing it with the learned potential PET-OMat"}, "values": {"unscreened_plasma_energy_of_free_electrons_eV": 4.79, "least_unscreened_plasma_energy_over_polarisations_eV": 3.52, "polarisation_of_plasmon_and_onset": "along c", "lowest_plasmon_eV": 19.23, "interband_onset_eV": null, "reflectance_percent": {"450 nm": 50, "550 nm": 47, "633 nm": 48, "650 nm": 48}, "permittivity_at_633_nm": {"ε1": 8.4, "ε2": 19}, "dip_in_reflectance": {"wavelength_nm": 550, "reflectance_percent": 47}, "interband_ε2": {"0.5 eV": 16, "0.75 eV": 30, "1 eV": 32, "1.25 eV": 24, "1.5 eV": 19, "2 eV": 18, "3 eV": 22, "5 eV": 14}, "colour_CIELAB": {"L*": 75, "a*": 1, "b*": -2, "C*": 2}, "sunlight_absorbed_by_an_opaque_piece_percent": 46, "daylight_through_a_10_nm_film_percent": 23, "width_of_hyperbolic_range_eV": 0.0, "absorption_of_a_small_sphere_in_water_um2_per_um3": {"400 to 700 nm": 9.9, "700 to 1350 nm": 5.4}, "mean_interband_ε2_from_800_to_2500_nm": 26}, "ground_state": {"method": "r²SCAN", "program": "dft", "energy_above_hull_meV_per_atom": 59, "magnetic_order": "none"}, "notes_on_the_results": {"notes": ["The free electrons' plasma energy is 4.79 eV (5.2 along a, 3.5 along b and 5.4 along c). The plasmon is given for light polarised along c, where the crystal conducts best. That polarisation's ε₁ first rises through zero at 1.62 eV, but with an ε₂ of 18 that is too damped to count as a plasmon. The lowest zero that is sharp, or has little loss, is the plasmon at 19.23 eV.", "Up to 8 eV, the mean ε₂ of the transitions between bands has local peaks of 31 at 1.0 eV and 23 at 3.1 eV. For light polarised along c, the ε₂ of the transitions between bands is already over 1 at 0.3 eV, the lowest energy that is looked at, so no onset is given. A clear window, in which it stays under 1 just above the plasmon, is looked for only where the plasmon lies under 5 eV.", "At 633 nm, depending on the polarisation, it reflects 46% along a, 50% along b and 47% along c, a contrast of 4 points.", "The absorption of a small sphere of it in water has no strong, clear peak between 0.5 and 5 eV, but rises to 38 μm² per μm³ by 5 eV. The sphere's plasmon needs ε₁ near −3.5 and a small ε₂.", "From 3.39 eV to 4.57 eV, ε₁ is negative for one polarisation and positive for another, and that is the widest of several such stretches. But to count as hyperbolic it has to be larger in size than ε₂ in both, and no such range is 0.05 eV wide. Within that stretch it comes nearest at 4.43 eV, where ε is −1.5 + 17i along a, 1.9 + 18i along b and −2.0 + 17i along c.", "The remaining notes are on the crystal's structure and ground state.", "The crystal lies 59 meV per atom above another structure of this formula, one from our own calculations in space group P-4m2."]}, "run_times": {"this_property": ["r²SCAN single point with independent-particle optics (12 atoms, 448 k-points, 224-point k-mesh for the optics, 132 bands, k·p interpolation between the k-points): 2.6 min on 4 vCPUs (AMD EPYC)."]}}